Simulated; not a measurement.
{"property": "hyperfine couplings of a paramagnetic defect, as ESR and ENDOR would see them", "host": "β-Si₃N₄", "formula": "Si3N4", "defect": "Tc on a site of Si", "symbol": "Tc_Si", "charge": 1, "spin_S": "1", "method": "Every coupling is calculated by DFT, and not measured, in the plane-wave PAW program VASP 6.6.1 (a patched build), with the tensors as in Szász, Hornos, Marsman and Gali (Phys. Rev. B 88, 075202). Each is under its method's name: the screened hybrid HSE06; DD-PBE0, an unscreened hybrid with a share of 1/ε∞ = 0.248 of exact exchange (with ε∞ from r²SCAN in our DFT code); the meta-GGA r²SCAN; or the GGA PBEsol. With less exact exchange a trapped carrier tends to spread further. The cell has 168 sites, on r²SCAN's lattice from our DFT code, with the Γ point alone, a cutoff of 400 eV and the PAW files N, Si_GW and Tc_sv_GW. The starting structure and the spin came from an earlier search over sites, shapes and spins, in r²SCAN and HSE06 in our DFT code. HSE06 relaxed it at that spin, aiming at forces under 0.05 eV/Å. Each method was then made self-consistent at that one structure and spin, from HSE06's orbitals. The contact term includes VASP's perturbative term for the core's polarisation at N and Tc, which VASP finds with a GGA's potential in every method. It leaves out the frozen core's polarisation at Si. No zero-field splitting is given, since this method can't give one for spins on heavier atoms or on separate anions. The calculation is scalar-relativistic, with no spin–orbit coupling, and so has no g shift and no orbital term. It has no vibrations either. Nuclear spins, moments and abundances are from EasySpin's table, after Stone (IAEA INDC(NDS)-0658 and 0650).", "lab_check": "For transition-metal guests' own nuclei, the method missed its check against 28 measured couplings: HSE06's median error in a coupling's size was 39%, with 8 within 30%. DD-PBE0's was 39%, r²SCAN's 51% and PBEsol's 48%. Even the 16 d³ and d⁵ ions of V to Fe, which have little orbital moment, were all too small in size in HSE06, by 30 to 57%. The 5 d⁷ and d⁸ ions of Co, Ni and Cu, whose orbital term is left out, were all too large, by 15 to 216%. For nuclei other than transition-metal guests' own, the method passed its check against 73 measured couplings of 45 centres: HSE06's median error in a coupling's size was 7%, with 65 within 30%. DD-PBE0's was 7%, r²SCAN's 10% and PBEsol's 19%. HSE06's median error in 16 measured quadrupole couplings' sizes was 8%, and 58 of 71 centres had the point group of their source's model. Signs weren't checked, and many of the measured values were read from abstracts or from others' tables. Another 8 measured centres have no finished calculation.", "known_error": "In tests in HSE06 on a few centres, the largest coupling of the atom with the most spin changed by up to 7% in a cell twice as large (5 centres, in SiC, AlN, Si₃N₄ and HfO₂), by up to 3% with a higher cutoff and finer grids (9 centres), and by under 1% when relaxed further (10). In the first two of those tests, weaker couplings changed by up to 11% and 6%. All of those were at the Γ point. For five more centres in smaller cells of InGaZnO₄, In₂O₃ and ZnO, three of them at a mean-value point, the higher cutoff and finer grids changed none by over 4%. In narrower gaps the spin reaches further, and the errors are larger: for Se⁺ in Si, in PBEsol, 512 sites on a mesh changed the nearest Si's coupling by about 20%, and a weaker one by over a factor of two. Each PAW file was tested on a few small radicals or free ions, against all-electron X2C in PySCF in the same functional, with the coupling's operator by our own code. Each isotope below has VASP's error in a for the worst test with s-like spin, and for the worst with pure p or d spin, whose a comes from polarisation alone, where there was such a test. Those errors are percentages of the all-electron HSE06 value, and a positive one lies on the side away from zero. With p or d spin, much of r²SCAN's and PBEsol's difference from HSE06 in a is this error in the core's treatment, so b and the atoms' spins compare the functionals more fairly. The field gradients weren't tested in that way. Quadrupole couplings of B, Zn, Ga, Ge and In may be somewhat off. Searching 47 defects again, with three times the random moves, found a state that was over 0.1 eV lower at 5 of their 154 stable charges (3%), all in oxides.", "definitions": "Couplings are for H = S·A·I, with the state's whole spin S, and include the sign of the isotope's magnetic moment. The isotropic part a is the contact term. The axial part b is half of the dipolar principal value of largest size, so an axial tensor has a + 2b along its axis and a − b across it. At g = 2, 28.0 MHz splits a line by 1 mT. Vzz is the electric field gradient's principal value of largest size, and η is |Vxx − Vyy|/|Vzz|. In the methods other than HSE06, b and Vzz are from the principal values whose axes lie nearest to HSE06's. An atom's spin is the net spin, in electrons, of all the space that is nearer to it than to any other atom, so a vacancy's is shared among its neighbours. The parts by angular momentum are those within its PAW sphere, which misses much of a diffuse orbital and can take in some of a neighbour's. Places are in Å from the defect's middle. They and the axes are in the Cartesian frame of the primitive cell below. A small v is a vacancy.", "notes": ["Spin lies in the d shell of Tc. Except in high-spin d⁵ and octahedral d³, the missing orbital term can change its couplings by up to a factor of three, or even their sign."], "structure_in_HSE06": {"in_words": "One Tc lies on a 4-fold site of Si, with 4 N at 1.83 to 1.92 Å.", "atoms_as_element_x_y_z_spin": ["Tc 0.00 0.00 0.00 1.39", "N 1.35 -1.23 0.00 0.03", "N -0.23 0.95 -1.61 0.14", "N -0.23 0.95 1.61 0.14", "N -1.56 -1.11 0.00 0.14"]}, "spin_on_all_atoms_by_element": {"HSE06": {"N": 0.52, "Si": 0.09, "Tc": 1.39}, "DD-PBE0": {"N": 0.52, "Si": 0.09, "Tc": 1.39}, "r²SCAN": {"N": 0.56, "Si": 0.1, "Tc": 1.34}, "PBEsol": {"N": 0.64, "Si": 0.12, "Tc": 1.24}}, "isotopes": {"⁹⁹Tc": {"I": "9/2", "γ/2π_MHz/T": 9.629, "Q_barn": -0.129, "natural_abundance_percent": 0.0, "tests_on_radicals": {"with pure d spin": {"all_electron_a_in_HSE06_MHz": -621, "VASP's_error_percent": {"HSE06": 1, "r²SCAN": 2, "PBEsol": 0}}}}, "²⁹Si": {"I": "1/2", "γ/2π_MHz/T": -8.465, "natural_abundance_percent": 4.6832, "tests_on_radicals": {"with s-like spin": {"all_electron_a_in_HSE06_MHz": -416, "VASP's_error_percent": {"HSE06": 1, "r²SCAN": -5, "PBEsol": 2}}, "with pure p spin": {"all_electron_a_in_HSE06_MHz": -145, "VASP's_error_percent": {"HSE06": 3, "r²SCAN": -15, "PBEsol": 8}}, "VASP's_error_in_b_in_HSE06_percent": -1}}, "¹⁴N": {"I": "1", "γ/2π_MHz/T": 3.078, "Q_barn": 0.02044, "natural_abundance_percent": 99.632, "tests_on_radicals": {"with s-like spin": {"all_electron_a_in_HSE06_MHz": 127, "VASP's_error_percent": {"HSE06": 2, "r²SCAN": 13, "PBEsol": 5}}, "with pure p spin": {"all_electron_a_in_HSE06_MHz": 26.2, "VASP's_error_percent": {"HSE06": 6, "r²SCAN": 67, "PBEsol": 22}}, "VASP's_error_in_b_in_HSE06_percent": 3}}}, "about_the_shells": "No symmetry was imposed on the runs. The approximate point group has those of the crystal's operations that keep the nearby atoms within 0.07 Å (0.2 Å in a flexible network, if its bonds match), and the main spins and their couplings within 15%, in HSE06 or on a mesh if one was run. Spins and tensors are averaged over it, since the supercell and its k-point often have less symmetry than the defect. Where they split like nuclei by more than that, the group found is too low. A shell is the nuclei of one element that lie about as far from the defect's middle and whose principal values match within about 5% of the largest, by symmetry or by chance. Its values are their mean, and its place, neighbours and axis are those of one of them. Only the defect's own atoms, those with the most spin and the most strongly coupled are given, and none that lies nearly as close to the defect's image in the next cell. The values are for one frozen structure, whose spin can be gathered on fewer atoms than ESR finds. A real centre that hops or tunnels between like distortions shows their average, and one on another of the host's sites may differ.", "approximate_point_group": "Cs", "shells": [{"nucleus": "⁹⁹Tc", "count": 1, "role": "the defect's own and the one with the most spin in HSE06", "place_Å": "0.00 0.00 0.00", "neighbours": "4 N at 1.83 to 1.92 Å", "spin_on_each_atom": {"HSE06": 1.388, "DD-PBE0": 1.389, "r²SCAN": 1.341, "PBEsol": 1.241}, "spin_in_its_sphere_in_HSE06": {"s": 0.006, "p": 0.002, "d": 1.316}, "isotropic_a_MHz": {"HSE06": -273, "DD-PBE0": -286, "r²SCAN": -257, "PBEsol": -176}, "core's_part_of_a_in_HSE06_MHz": -68.9, "axial_b_MHz": {"HSE06": 37.6, "DD-PBE0": 37.6, "r²SCAN": 33.6, "PBEsol": 35.0}, "principal_values_in_HSE06_MHz": [-338, -283, -198], "axis_of_b_in_HSE06": "0.57 0.82 0.00", "quadrupole_coupling_eQVzz/h_MHz": {"HSE06": 19.6, "DD-PBE0": 19.6, "r²SCAN": 18.0, "PBEsol": 19.8}, "η_in_HSE06": 0.78}, {"nucleus": "²⁹Si", "count": 1, "place_Å": "2.92 -0.45 0.00", "from_the_nearest_atom_with_the_most_spin_Å": 2.95, "neighbours": "4 N at 1.71 to 1.75 Å", "spin_on_each_atom": {"HSE06": 0.01, "DD-PBE0": 0.01, "r²SCAN": 0.011, "PBEsol": 0.011}, "spin_in_its_sphere_in_HSE06": {"s": 0.004, "p": 0.006, "d": 0.002}, "isotropic_a_MHz": {"HSE06": -16.4, "DD-PBE0": -16.5, "r²SCAN": -18.1, "PBEsol": -18.3}, "axial_b_MHz": {"HSE06": -1.36, "DD-PBE0": -1.37, "r²SCAN": -1.38, "PBEsol": -1.34}, "principal_values_in_HSE06_MHz": [-19.1, -15.2, -14.8], "axis_of_b_in_HSE06": "0.95 0.32 0.00"}, {"nucleus": "²⁹Si", "count": 2, "place_Å": "-2.37 -1.61 -1.48", "from_the_nearest_atom_with_the_most_spin_Å": 3.23, "neighbours": "4 N at 1.72 to 1.76 Å", "spin_on_each_atom": {"HSE06": 0.011, "DD-PBE0": 0.011, "r²SCAN": 0.012, "PBEsol": 0.014}, "spin_in_its_sphere_in_HSE06": {"s": 0.002, "p": 0.005, "d": 0.003}, "isotropic_a_MHz": {"HSE06": -9.65, "DD-PBE0": -9.71, "r²SCAN": -11.2, "PBEsol": -13.0}, "axial_b_MHz": {"HSE06": -1.2, "DD-PBE0": -1.2, "r²SCAN": -1.21, "PBEsol": -1.23}, "principal_values_in_HSE06_MHz": [-12.0, -8.53, -8.38], "axis_of_b_in_HSE06": "0.62 0.33 0.71"}, {"nucleus": "²⁹Si", "count": 2, "place_Å": "-0.38 2.68 1.49", "from_the_nearest_atom_with_the_most_spin_Å": 3.09, "neighbours": "4 N at 1.72 to 1.75 Å", "spin_on_each_atom": {"HSE06": 0.011, "DD-PBE0": 0.011, "r²SCAN": 0.011, "PBEsol": 0.014}, "spin_in_its_sphere_in_HSE06": {"s": 0.002, "p": 0.003, "d": 0.004}, "isotropic_a_MHz": {"HSE06": -8.39, "DD-PBE0": -8.45, "r²SCAN": -9.4, "PBEsol": -10.7}, "axial_b_MHz": {"HSE06": -0.86, "DD-PBE0": -0.87, "r²SCAN": -0.86, "PBEsol": -0.88}, "principal_values_in_HSE06_MHz": [-10.1, -7.55, -7.51], "axis_of_b_in_HSE06": "-0.12 0.99 0.11"}, {"nucleus": "²⁹Si", "count": 2, "place_Å": "-0.17 -0.09 -2.99", "from_the_nearest_atom_with_the_most_spin_Å": 3.0, "neighbours": "4 N at 1.72 to 1.73 Å", "spin_on_each_atom": {"HSE06": 0.011, "DD-PBE0": 0.011, "r²SCAN": 0.012, "PBEsol": 0.015}, "spin_in_its_sphere_in_HSE06": {"s": 0.002, "p": 0.005, "d": 0.003}, "isotropic_a_MHz": {"HSE06": -7.53, "DD-PBE0": -7.59, "r²SCAN": -8.65, "PBEsol": -9.3}, "axial_b_MHz": {"HSE06": -1.1, "DD-PBE0": -1.11, "r²SCAN": -1.13, "PBEsol": -1.18}, "principal_values_in_HSE06_MHz": [-9.73, -6.67, -6.18], "axis_of_b_in_HSE06": "-0.16 0.48 0.86"}, {"nucleus": "²⁹Si", "count": 1, "place_Å": "1.03 -2.96 0.00", "from_the_nearest_atom_with_the_most_spin_Å": 3.13, "neighbours": "4 N at 1.71 to 1.75 Å", "spin_on_each_atom": {"HSE06": 0.008, "DD-PBE0": 0.008, "r²SCAN": 0.009, "PBEsol": 0.009}, "spin_in_its_sphere_in_HSE06": {"s": 0.002, "p": 0.005, "d": 0.002}, "isotropic_a_MHz": {"HSE06": -6.67, "DD-PBE0": -6.71, "r²SCAN": -8.05, "PBEsol": -7.86}, "axial_b_MHz": {"HSE06": -1.11, "DD-PBE0": -1.11, "r²SCAN": -1.13, "PBEsol": -1.11}, "principal_values_in_HSE06_MHz": [-8.89, -5.61, -5.5], "axis_of_b_in_HSE06": "-0.05 1.00 0.00"}, {"nucleus": "¹⁴N", "count": 2, "place_Å": "-0.23 0.95 1.61", "from_the_nearest_atom_with_the_most_spin_Å": 1.88, "neighbours": "2 Si at 1.73 to 1.75 Å and 1 Tc at 1.88 Å", "spin_on_each_atom": {"HSE06": 0.137, "DD-PBE0": 0.136, "r²SCAN": 0.142, "PBEsol": 0.154}, "spin_in_its_sphere_in_HSE06": {"s": 0.001, "p": 0.073}, "isotropic_a_MHz": {"HSE06": -0.34, "DD-PBE0": -0.38, "r²SCAN": 2.18, "PBEsol": -0.74}, "core's_part_of_a_in_HSE06_MHz": -3.06, "axial_b_MHz": {"HSE06": 3.12, "DD-PBE0": 3.12, "r²SCAN": 3.07, "PBEsol": 2.96}, "principal_values_in_HSE06_MHz": [5.91, -4.4, -2.52], "axis_of_b_in_HSE06": "0.96 0.18 -0.23", "quadrupole_coupling_eQVzz/h_MHz": {"HSE06": -1.79, "DD-PBE0": -1.8, "r²SCAN": -1.74, "PBEsol": -1.52}, "η_in_HSE06": 0.42}, {"nucleus": "¹⁴N", "count": 1, "place_Å": "-1.56 -1.11 0.00", "from_the_nearest_atom_with_the_most_spin_Å": 1.92, "neighbours": "2 Si at 1.76 Å and 1 Tc at 1.92 Å", "spin_on_each_atom": {"HSE06": 0.14, "DD-PBE0": 0.14, "r²SCAN": 0.147, "PBEsol": 0.158}, "spin_in_its_sphere_in_HSE06": {"s": 0.001, "p": 0.076}, "isotropic_a_MHz": {"HSE06": -1.15, "DD-PBE0": -1.2, "r²SCAN": 1.87, "PBEsol": -1.47}, "core's_part_of_a_in_HSE06_MHz": -3.17, "axial_b_MHz": {"HSE06": 2.87, "DD-PBE0": 2.86, "r²SCAN": 2.83, "PBEsol": 2.85}, "principal_values_in_HSE06_MHz": [-4.89, 4.59, -3.15], "axis_of_b_in_HSE06": "-0.57 0.82 0.00", "quadrupole_coupling_eQVzz/h_MHz": {"HSE06": -1.54, "DD-PBE0": -1.55, "r²SCAN": -1.48, "PBEsol": -1.21}, "η_in_HSE06": 0.49}], "agreement_between_methods": {"about": "Each is against HSE06. The overlap is 1 − Σ|s − s′|/Σ(|s| + |s′|) over all atoms, and is 1 where their spins are the same. The counts and the mean are over the shells above that have a principal value of 5 MHz or more in HSE06, and the mean is of the changes' sizes, in the principal value whose axis lies nearest to that of HSE06's largest. DD-PBE0 has nearly HSE06's share of exact exchange in this host, so their agreement is little test.", "DD-PBE0": {"overlap_of_the_atoms'_spins": 1.0, "shells_with_the_same_sign_of_a": "7 of 7", "same_strongest_shell": true, "mean_change_in_the_largest_principal_value_percent": 1}, "r²SCAN": {"overlap_of_the_atoms'_spins": 0.98, "shells_with_the_same_sign_of_a": "6 of 7", "same_strongest_shell": true, "mean_change_in_the_largest_principal_value_percent": 16}, "PBEsol": {"overlap_of_the_atoms'_spins": 0.93, "shells_with_the_same_sign_of_a": "7 of 7", "same_strongest_shell": true, "mean_change_in_the_largest_principal_value_percent": 19}}, "host_crystal": {"space_group": "P6_3/m", "primitive_cell_Å": ["0.0000 0.0000 -2.9061", "3.8027 -6.5865 0.0000", "-7.6055 0.0000 0.0000"], "supercell_matrix": [[0, 2, 1], [0, 1, -1], [-4, -1, 0]], "nearest_image_Å": 13.2}, "run_times": ["a rough start in PBEsol or PBEsol+U, an HSE06 relaxation, and the couplings in HSE06 and then in the three other methods, in VASP (168 atoms): 3,822 s on 16 vCPUs (AMD EPYC)."]}